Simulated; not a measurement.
{"formula": "SrCa2WO6", "space_group": "R3", "property": "phonon spectrum", "method": {"name": "harmonic phonons by finite displacements in r²SCAN", "program": "The DFT code for the forces and phonopy 4.13 for the dynamical matrices, with our own scripts for the force constants, their interpolation and the sums", "known_error": "In our tests of r²SCAN on insulators without moments, the highest optical frequency at Γ, without any longitudinal shift, was typically 1.3% from the measured one (91 crystals) and the entropy at 298 K 1.2% (62), with nine in ten within about 6 and 4%, but one soft polar mode was 30% too low. Those tests had phonopy's usual interpolation, and not this one, which hasn't been tested against measurement. It's least sure for the softest sound waves, which it can make too stiff or too soft, and so for the displacements, above all in layers, chains or molecules."}, "notes": ["The force constants are from frozen waves at 4 distinct wavevectors, on a superlattice that is at least 11 Å across.", "The LO–TO splitting is from Born charges and ε∞ found by perturbation theory with r²SCAN.", "The optical frequencies at Γ are without the shift of the longitudinal modes.", "The sums over the modes are given whether or not the crystal survives to each temperature, and leave out anharmonicity and thermal expansion.", "An instability between the calculated wavevectors could be missed, as could a weak one to a uniform strain.", "The Debye temperature is that of a Debye spectrum with the same mean frequency, and can lie far from the usual one, which rests on the sound waves.", "Wavevectors q are in the reciprocal axes of the conventional cell.", "The values leave out spin–orbit coupling.", "The remaining notes are on the crystal's structure and ground state.", "In a wide-gap oxide of Ti, V, Nb, Ta, Mo or W, the gap in r²SCAN is typically 0 to 15% below the measured edge of absorption, by our tests.", "With spin–orbit coupling a gap in r²SCAN is usually too narrow, so it needn't be nearer the real one than the gap without."], "values": {"has_imaginary_modes": false, "highest_frequency_cm-1": 788, "optical_frequencies_at_gamma_cm-1": [125, 160, 160, 189, 199, 199, 220, 220, 225, 255, 255, 276, 302, 302, 312, 350, 357, 357, 458, 458, 486, 531, 531, 565, 586, 586, 783], "highest_longitudinal_frequency_at_gamma_cm-1": 786, "frequencies_at_zone_boundary_cm-1": {"q = (1/2, 0, 1/2)": [39, 87, 92, 102, 125, 129, 182, 184, 202, 212, 224, 234, 258, 265, 273, 302, 305, 334, 357, 368, 407, 456, 466, 523, 538, 556, 569, 611, 685, 787], "q = (0, 0, 3/2)": [76, 86, 86, 111, 111, 137, 168, 195, 195, 228, 228, 253, 259, 264, 264, 308, 308, 337, 365, 365, 414, 458, 458, 533, 533, 542, 584, 584, 690, 787], "q = (0, 1/2, 1)": [77, 83, 91, 98, 117, 138, 154, 179, 193, 200, 215, 233, 262, 275, 281, 308, 317, 322, 373, 377, 411, 461, 483, 515, 537, 551, 574, 606, 661, 787]}, "dispersion_cm-1": {"(ζ, 0, 0)": {"ζ = 0": [0, 0, 0, 125, 160, 169, 189, 199, 203, 220, 223, 225, 255, 259, 276, 302, 309, 312, 350, 357, 415, 458, 486, 511, 531, 557, 565, 586, 718, 783], "ζ = 3/4*": [63, 71, 85, 109, 125, 142, 177, 183, 193, 216, 227, 240, 256, 273, 277, 300, 319, 325, 361, 378, 404, 457, 480, 513, 535, 543, 580, 598, 684, 786], "ζ = 3/2": [77, 83, 91, 98, 117, 138, 154, 179, 193, 200, 215, 233, 262, 275, 281, 308, 317, 322, 373, 377, 411, 461, 483, 515, 537, 551, 574, 606, 661, 787]}, "(ζ, ζ, 0)": {"ζ = 0": [0, 0, 0, 125, 160, 169, 189, 199, 203, 220, 223, 225, 255, 259, 276, 302, 309, 312, 350, 357, 415, 458, 486, 511, 531, 557, 565, 586, 718, 783], "ζ = 1/3*": [66, 83, 93, 103, 112, 127, 162, 183, 195, 214, 219, 239, 259, 271, 283, 304, 317, 328, 364, 382, 403, 457, 471, 510, 541, 558, 567, 622, 663, 786], "ζ = 1/2": [77, 83, 91, 98, 117, 138, 154, 179, 193, 200, 215, 233, 262, 275, 281, 308, 317, 322, 373, 377, 411, 461, 483, 515, 537, 551, 574, 606, 661, 787]}, "(0, 0, ζ)": {"ζ = 0": [0, 0, 0, 132, 160, 160, 193, 199, 199, 220, 220, 255, 255, 263, 282, 302, 302, 316, 357, 357, 406, 458, 458, 531, 531, 537, 586, 586, 693, 786], "ζ = 3/4*": [48, 51, 77, 121, 137, 145, 180, 193, 204, 222, 226, 253, 258, 264, 276, 302, 309, 328, 357, 363, 410, 456, 459, 528, 536, 539, 581, 589, 691, 787], "ζ = 3/2": [76, 86, 86, 111, 111, 137, 168, 195, 195, 228, 228, 253, 259, 264, 264, 308, 308, 337, 365, 365, 414, 458, 458, 533, 533, 542, 584, 584, 690, 787]}}, "density_of_states": {"bin_width_cm-1": 40, "percent_of_modes": [0, 5, 9, 6, 9, 9, 10, 8, 4, 5, 3, 6, 4, 7, 4, 2, 2, 2, 0, 3]}, "mean_frequency_cm-1": 330, "mean_frequency_by_element_cm-1": {"Sr": 148, "Ca": 225, "W": 183, "O": 419}, "debye_temperature_of_the_mean_frequency_K": 632, "widest_gap_cm-1": 65, "branch_groups": [{"branches": 15, "range_cm-1": [0, 287], "kinetic_energy_percent": {"Ca": 34, "O": 31, "Sr": 19, "W": 16}}, {"branches": 3, "range_cm-1": [297, 337], "kinetic_energy_percent": {"O": 74, "Ca": 18}}, {"branches": 2, "range_cm-1": [350, 389], "kinetic_energy_percent": {"O": 82}}, {"branches": 1, "range_cm-1": [400, 415], "kinetic_energy_percent": {"O": 90}}, {"branches": 2, "range_cm-1": [455, 488], "kinetic_energy_percent": {"O": 93}}, {"branches": 5, "range_cm-1": [503, 622], "kinetic_energy_percent": {"O": 96}}, {"branches": 1, "range_cm-1": [659, 718], "kinetic_energy_percent": {"O": 91}}, {"branches": 1, "range_cm-1": [783, 788], "kinetic_energy_percent": {"O": 99}}], "zero_point_energy_meV_per_atom": 61.3, "vibrational_free_energy_meV_per_atom": {"50 K": 61, "100 K": 59, "200 K": 49, "298 K": 31, "600 K": -62, "1000 K": -241}, "vibrational_entropy_J_per_K_mol_atoms": {"50 K": 1.6, "100 K": 5.6, "200 K": 14.1, "298 K": 21.3, "600 K": 36.5, "1000 K": 48.8}, "isochoric_heat_capacity_J_per_K_mol_atoms": {"50 K": 3.3, "100 K": 8.6, "200 K": 16.0, "298 K": 19.7, "600 K": 23.4, "1000 K": 24.3}, "isochoric_specific_heat_at_298_K_J_per_g_K": 0.441, "mean_on_site_force_constant_N_per_m": {"Sr": 145, "Ca": 139, "W": 601, "O": 195}, "rms_displacement_along_one_axis_at_298_K_Å": {"Sr": 0.088, "Ca": 0.087, "W": 0.066, "O": 0.094}, "rms_displacement_along_one_axis_at_0_K_Å": {"Sr": 0.041, "Ca": 0.048, "W": 0.028, "O": 0.058}, "rms_displacement_by_axis_at_298_K_Å": {"Sr": {"c": 0.091, "perpendicular to c": 0.087}, "Ca": {"c": 0.092, "perpendicular to c": 0.084}, "W": {"c": 0.071, "perpendicular to c": 0.063}, "O": {"c": 0.096, "perpendicular to c": 0.093}}}, "structure": {"cell": {"a": 5.742, "c": 14.937}, "sites": [["Sr", "3a", 0, 0, 0], ["Ca", "3a", 0, 0, 0.2203], ["Ca", "3a", 0, 0, 0.7256], ["W", "3a", 0, 0, 0.5159], ["O", "9b", 0.0668, 0.3649, 0.1183], ["O", "9b", 0.0734, 0.6706, 0.2679]], "relaxed_in": "r²SCAN", "starting_structure": "a calculated one from the Alexandria database"}, "ground_state": {"method": "r²SCAN", "program": "dft", "energy_above_hull_meV_per_atom": 81, "magnetic_order": "none"}, "notes_on_the_results": {"notes": ["For the interpolation, each force constant, apart from the dipoles' part, which is summed by Ewald's method, is shared among its pair's periodic images, with weights that fall as the seventh power of their distance, and the shares are then adjusted to meet Born and Huang's conditions of rotational invariance and zero stress. That leaves the modes at the superlattice's own wavevectors as they were calculated.", "The zone's boundary is listed only where a wave doubles the cell. The softest mode there has 35% of its kinetic energy on O, 27% on Sr, 24% on W and 14% on Ca. O moves furthest.", "The dispersion's lines are in the reciprocal axes of the conventional cell, and run from Γ up to the wave that doubles the primitive cell. A point with * is interpolated, which is least sure for the lowest branches, and can make a real mode imaginary, or an imaginary one real. At ζ = 0 the longitudinal modes have their shift for that direction."]}, "run_times": {"this_property": ["r²SCAN single point, 93 runs: from 8 s (10 atoms, 4×4×4 k-mesh) to 27 s (20 atoms, 32 k-points) on 4 vCPUs, summing to 28 min.", "r²SCAN DFPT permittivity and Born charges with their ground state (10 atoms, 4×4×4 k-mesh, further k-points of its own for the field's response): 11 s on 16 vCPUs (AMD EPYC).", "phonopy, phonon spectrum and thermal properties from given force constants (10 atoms): 5 s on 4 vCPUs (AMD EPYC).", "phonopy, phonon spectrum and thermal properties from given force constants (10 atoms): 38 s on 1 vCPU (Intel Xeon).", "phonopy, phonon density of states from given force constants (10 atoms): 17 s on 1 vCPU (Intel Xeon).", "phonopy, phonon dispersion from given force constants (10 atoms): 1 s on 1 vCPU (Intel Xeon).", "Together these used 1.9 vCPU-hours."]}}